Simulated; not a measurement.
{"formula": "Ag3Ga11", "space_group": "Cm", "property": "plasma frequency and Fermi velocity", "method": {"name": "r²SCAN", "program": "The DFT code and BoltzTraP2 26.3.1", "known_error": "In our tests on 28 metals, its plasma frequencies missed the measured ones by 13% in the median and were mostly too high, most of all in the magnets Fe and FeSn, at 1.7 and 2.6 times the measured."}, "notes": ["BoltzTraP2 interpolated the bands from 4503 irreducible k-points. The sums over the Fermi surface are at 300 K, without spin–orbit coupling. The plasma frequency is Drude's, unscreened. All electrons are taken to have one mean free path λ, which isn't calculated. Correlations that make electrons heavier are left out."], "caution": "The crystal's structure or ground state is in some doubt; see the notes after the results.", "values": {"plasma_frequency_eV": 3.37, "rms_fermi_velocity_1e5_m_per_s": 5.87, "resistivity_times_mean_free_path_1e-16_ohm_m2": 27.5, "lowest_plasma_frequency_eV": 2.89, "highest_plasma_frequency_eV": 3.97, "resistivity_times_mean_free_path_along_best_axis_1e-16_ohm_m2": 21.0, "resistivity_times_mean_free_path_along_worst_axis_1e-16_ohm_m2": 36.7}, "structure": {"cell": {"a": 10.527, "b": 8.458, "c": 6.451, "beta": 112.12}, "sites": [["Ag", "2a", 0, 0, 0], ["Ag", "2a", 0.3009, 0, 0.1004], ["Ag", "2a", 0.6008, 0, 0.2147], ["Ga", "2a", 0.1595, 0, 0.4426], ["Ga", "2a", 0.4259, 0, 0.7737], ["Ga", "2a", 0.7748, 0, 0.6471], ["Ga", "4b", 0.2752, 0.256, 0.3989], ["Ga", "4b", 0.2078, 0.3365, 0.9497], ["Ga", "4b", 0.4685, 0.2587, 0.2311], ["Ga", "4b", 0.5298, 0.3361, 0.6655]], "relaxed_in": "r²SCAN", "starting_structure": "a calculated one from the Open Quantum Materials Database"}, "ground_state": {"method": "r²SCAN", "program": "dft", "energy_above_hull_meV_per_atom": 95, "magnetic_order": "none"}, "notes_on_the_results": {"notes": ["The plasma frequency is 3.97 eV at 15° from the normal to the bc plane, 3.17 at 15° from c and 2.89 along b, with a root mean square of 3.37. On their own k-mesh, these sums have 0.24 states per eV and atom at the Fermi level.", "The resistivity times λ is 21.0 × 10⁻¹⁶ Ω m² at 12° from [101], 29.2 at 16° from [10−1] and 36.7 along b, with a harmonic mean of 27.5.", "The remaining notes are on the crystal's structure and ground state.", "The crystal's relaxation moved far from the starting structure."]}, "run_times": {"this_property": ["r²SCAN single point with band energies, 12 runs (14 atoms, 175 k-points): from 30 s (bands at 320 k-points) to 4.0 min (bands at 1,501 k-points) on 16 vCPUs, summing to 19 min.", "BoltzTraP2, band interpolation and Boltzmann transport, 4 runs (14 atoms, 6 bands): from 5 s (89 irreducible k-points) to 20 s (1,586 irreducible k-points) on 4 vCPUs (AMD EPYC), summing to 41 s.", "BoltzTraP2, band interpolation and Boltzmann transport (14 atoms, 6 bands, 4,503 irreducible k-points): 46 s on 32 vCPUs (AMD EPYC).", "Together these used 5.5 vCPU-hours."]}}